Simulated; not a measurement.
{"material": "HfO2 with uncompensated vacancies on 4.69% of the O sites, stress-free", "wanted": "its permittivity, stiffness and piezoelectric constants", "series": ["HfO2 with n uncompensated anion vacancies, in a cell of 32 formula units, stress-free: the number n changes", "Fluorite oxides with 3 uncompensated anion vacancies, in a cell of 32 formula units, stress-free: the host changes"], "method": "Plane-wave PAW DFT in our DFT code, at 0 K, in a neutral periodic cell of 32 formula units, Hf32O61, with a smooth cutoff centred at 570 eV (510 in HSE06). Structures were searched with the learned potential PET-MAD, and relaxed on the forces of r²SCAN+rVV10. Vacancies and guest anions are on the lowest sites that a search of each stress-free phase found. The search for the tetragonal phase leans against forms in which Hf and Zr lose their eighth bond, so such a form can lie lower. The cell's edges are relaxed and its angles held, but for the monoclinic one. Values in r²SCAN, PBEsol, LDA and HSE06 are each relaxed again in that functional, on its own lattice. Gaps are between the last filled and the first empty level on four k-points that include Γ, after a search for lower electronic states. Optical permittivities and Born charges are by perturbation theory, on k-points that our DFT code refines. The ions' harmonic response, the stiffness and the Berry phases are by finite differences on the k-point (¼, ¼, ¼), and in HSE06 on those four points.", "definitions": "Permittivities are relative and at fixed strain, stiffnesses are at fixed field, and piezoelectric constants are the proper ones. All are those of one domain, with no part from moving walls, hopping defects or a change of phase. Axes 1, 2 and 3 are x, y and z, which lie along or near each cell's a, b and c. In the polar phase a is the long axis, and c points along the polarisation as counted from the fluorite structure. The tetragonal phase has a cell like the fluorite's, and its fourfold axis is that of its largest shift, which is usually a. d33f is along c, with the plane across it clamped. A mean is a third of the trace. The effective polar frequency is that at which one vibration with all the Born charges' strength would give the ions' part of the permittivity. The shifts are means along axis 3, for a field or a strain along it, and linearity is tested only there. Coordinations are Hoppe's effective ones.", "known_errors": ["Mean errors of r²SCAN+rVV10 against measurements at room temperature, with marks that were set beforehand: monoclinic and polar fluorites' static permittivity, 17% on 4 values (mark 25%); bulk yttria-stabilised zirconia's static permittivity, 21% on 4 values (mark 20%) and 44% on 1 change with doping, which misses; doped tetragonal and cubic films' static permittivity, 41% on 6 values (mark 25%), which misses; yttria-stabilised zirconia's optical permittivity, 9% on 1 value (mark 10%).", "For HfO2 and its alloys alone, the sizes were off by these amounts: static permittivity −31 to +145% (8 values).", "For ZrO2 and its alloys alone, the sizes were off by these amounts: static permittivity −11 to +27% (6 values); optical permittivity +9% (1 value).", "Laboratories differ by up to about half on these permittivities. Stiffnesses, piezoelectric constants, strained films and uncompensated vacancies weren't checked against measurements.", "Against denser k-meshes, in one or two doped cells, the semilocal permittivities, stiffnesses and e33 moved by 0.2% at most, and the shears' e by under 2%, but the one k-point splits tetragonal HfO2's two equal principal values by up to 6%.", "In 16 polar cells VASP, along our DFT code's patterns of shifts, differed on average by 2.9% in the ions' part of ε33, 3.7% in e33 and 0.6% in C33.", "In 3 doped hafnias, the standard deviation between two or three quasi-random arrangements was 0 to 2% in the monoclinic phase's mean static permittivity, 1 to 5% in the polar one's, 18 to 39% in the tetragonal one's and 7 to 43% in e33.", "In 5 doped zirconias, the standard deviation between two or three quasi-random arrangements was 0 to 1% in the monoclinic phase's mean static permittivity, 1 to 10% in the polar one's, 2 to 7% in the tetragonal one's and 3 to 32% in e33."], "doubts": ["Some of these results are doubtful; see the notes after them."], "phases": {"polar orthorhombic (Pca2₁)": {"mean_static_permittivity": {"r²SCAN+rVV10": 21.4, "r²SCAN": 22.0, "PBEsol": 22.8, "LDA": 21.7, "HSE06": 21.1}, "static_permittivity_11_22_33": {"r²SCAN+rVV10": [19.5, 23.1, 21.6], "r²SCAN": [20.0, 23.9, 22.1], "PBEsol": [20.8, 25.0, 22.4], "LDA": [19.9, 23.9, 21.3], "HSE06": [19.0, 22.8, 21.5]}, "mean_optical_permittivity": {"r²SCAN+rVV10": 5.33, "r²SCAN": 5.31, "PBEsol": 5.83, "LDA": 5.88, "HSE06": 4.94}, "e33_C_per_m2": {"r²SCAN+rVV10": -1.8, "r²SCAN": -1.6, "PBEsol": -1.74, "LDA": -1.95, "HSE06": -1.57}, "e31_C_per_m2": {"r²SCAN+rVV10": -1.36, "r²SCAN": -1.53, "PBEsol": -1.31, "LDA": -1.12, "HSE06": -1.58}, "e32_C_per_m2": {"r²SCAN+rVV10": -1.42, "r²SCAN": -1.39, "PBEsol": -1.37, "LDA": -1.37, "HSE06": -1.33}, "e15_C_per_m2": {"r²SCAN+rVV10": -0.16, "r²SCAN": -0.2, "PBEsol": -0.15, "LDA": -0.09, "HSE06": -0.22}, "e24_C_per_m2": {"r²SCAN+rVV10": 0.66, "r²SCAN": 0.66, "PBEsol": 0.71, "LDA": 0.74, "HSE06": 0.57}, "d33_pm_per_V": {"r²SCAN+rVV10": -3.9, "r²SCAN": -3.1, "PBEsol": -4.0, "LDA": -4.9, "HSE06": -3.0}, "d31_pm_per_V": {"r²SCAN+rVV10": -1.6, "r²SCAN": -2.5, "PBEsol": -1.6, "LDA": -0.5, "HSE06": -2.8}, "d32_pm_per_V": {"r²SCAN+rVV10": -1.8, "r²SCAN": -1.6, "PBEsol": -1.8, "LDA": -1.7, "HSE06": -1.4}, "d15_pm_per_V": {"r²SCAN+rVV10": -1.6, "r²SCAN": -2.2, "PBEsol": -1.6, "LDA": -0.9, "HSE06": -2.4}, "d24_pm_per_V": {"r²SCAN+rVV10": 6.8, "r²SCAN": 6.9, "PBEsol": 8.0, "LDA": 7.8, "HSE06": 5.8}, "d33f_pm_per_V": {"r²SCAN+rVV10": -5.06, "r²SCAN": -4.42, "PBEsol": -5.16, "LDA": -5.72, "HSE06": -4.22}, "C11_C22_C33_GPa": {"r²SCAN+rVV10": [401, 394, 356], "r²SCAN": [383, 393, 364], "PBEsol": [382, 373, 338], "LDA": [414, 390, 342], "HSE06": [377, 400, 373]}, "C23_C13_C12_GPa": {"r²SCAN+rVV10": [122, 114, 154], "r²SCAN": [122, 108, 145], "PBEsol": [119, 113, 149], "LDA": [125, 126, 166], "HSE06": [123, 105, 143]}, "C44_C55_C66_GPa": {"r²SCAN+rVV10": [97, 99, 141], "r²SCAN": [95, 93, 136], "PBEsol": [90, 92, 133], "LDA": [94, 101, 143], "HSE06": [98, 92, 135]}, "Hill_bulk_and_shear_moduli_GPa": {"r²SCAN+rVV10": [214, 117], "r²SCAN": [209, 114], "PBEsol": [205, 109], "LDA": [218, 115], "HSE06": [210, 115]}, "gap_eV": {"r²SCAN+rVV10": 1.26, "r²SCAN": 1.25, "PBEsol": 1.03, "LDA": 1.02, "HSE06": 1.74}, "lattice_constants_A": {"r²SCAN+rVV10": [5.231, 5.013, 5.014], "r²SCAN": [5.246, 5.025, 5.031], "PBEsol": [5.228, 5.012, 5.011], "LDA": [5.184, 4.971, 4.964], "HSE06": [5.243, 5.03, 5.036]}, "what_explains_them_in_r²SCAN+rVV10": {"volume_per_cation_site_A3": 32.87, "density_g_per_cm3": 10.559, "by_element": {"Hf": {"coordination": 6.4, "bond_A": 2.127, "bader_charge_e": 2.61, "mean_born_charge_e": 5.09, "shift_against_O_pm_per_MV_per_cm": 0.68, "shift_against_O_pm_per_percent_of_strain": -1.28}, "O": {"coordination": 3.4, "bond_A": 2.126, "bader_charge_e": -1.37, "mean_born_charge_e": -2.67}}, "largest_shear_stress_that_the_held_shape_leaves_GPa": 0.2, "anions'_mean_polar_shift_A": 0.31, "vacancies'_and_guest_anions'_sites": [{"what": "anion vacancy", "bonded_sites": ["Hf", "Hf", "Hf", "Hf"], "nearest_vacancy_A": 2.6}, {"what": "anion vacancy", "bonded_sites": ["Hf", "Hf", "Hf", "Hf"], "nearest_vacancy_A": 2.6}, {"what": "anion vacancy", "bonded_sites": ["Hf", "Hf", "Hf", "Hf"], "nearest_vacancy_A": 2.6}], "effective_polar_frequency_per_cm": 317, "ions'_part_of_the_permittivity_33": {"linear": 16.5, "between fields of ±1 MV/cm": 16.5}, "with_the_ions_clamped": {"e33_C_per_m2": 0.62, "C33_GPa": 429}, "ions'_part_of_e33_C_per_m2": {"linear": -2.42, "between strains of ±0.5%": -2.42}}}, "tetragonal (P4₂/nmc)": {"mean_static_permittivity": {"r²SCAN+rVV10": 69.8, "r²SCAN": 48.7, "PBEsol": 77.4, "LDA": 56.0, "HSE06": 75.1}, "static_permittivity's_principal_values": {"r²SCAN+rVV10": [17.6, 90.8, 101.1], "r²SCAN": [18.6, 57.2, 70.2], "PBEsol": [19.1, 101.5, 111.7], "LDA": [19.0, 67.9, 81.0], "HSE06": [17.9, 98.1, 109.4]}, "mean_optical_permittivity": {"r²SCAN+rVV10": 5.27, "r²SCAN": 5.24, "PBEsol": 5.8, "LDA": 5.89, "HSE06": 4.91}, "gap_eV": {"r²SCAN+rVV10": 1.45, "r²SCAN": 1.46, "PBEsol": 1.11, "LDA": 1.02, "HSE06": 2.06}, "lattice_constants_A": {"r²SCAN+rVV10": [5.164, 5.038, 5.035], "r²SCAN": [5.188, 5.059, 5.056], "PBEsol": [5.155, 5.037, 5.035], "LDA": [5.092, 4.995, 4.993], "HSE06": [5.178, 5.05, 5.048]}, "share_of_Hf_and_Zr_with_eight_bonds_of_those_that_vacancies_allow": {"r²SCAN+rVV10": 1.0, "r²SCAN": 0.65, "PBEsol": 1.0, "LDA": 1.0, "HSE06": 1.0}, "no_value": {"r²SCAN+rVV10": "It's unstable against some strain, so nothing that rests on its stiffness is given."}, "what_explains_them_in_r²SCAN+rVV10": {"volume_per_cation_site_A3": 32.75, "density_g_per_cm3": 10.597, "by_element": {"Hf": {"coordination": 6.3, "bond_A": 2.136, "bader_charge_e": 2.62, "mean_born_charge_e": 5.14, "shift_against_O_pm_per_MV_per_cm": 3.44}, "O": {"coordination": 3.3, "bond_A": 2.136, "bader_charge_e": -1.38, "mean_born_charge_e": -2.7}}, "largest_shear_stress_that_the_held_shape_leaves_GPa": 0.4, "anions'_mean_tetragonal_shift_along_a_b_c_A": [0.27, 0.0, 0.0], "vacancies'_and_guest_anions'_sites": [{"what": "anion vacancy", "bonded_sites": ["Hf", "Hf", "Hf", "Hf"], "nearest_vacancy_A": 2.6}, {"what": "anion vacancy", "bonded_sites": ["Hf", "Hf", "Hf", "Hf"], "nearest_vacancy_A": 2.6}, {"what": "anion vacancy", "bonded_sites": ["Hf", "Hf", "Hf", "Hf"], "nearest_vacancy_A": 5.7}], "effective_polar_frequency_per_cm": 158, "ions'_part_of_the_permittivity_33": {"linear": 85.9, "between fields of ±1 MV/cm": 83.2}}}, "monoclinic (P2₁/c)": {"mean_static_permittivity": {"r²SCAN+rVV10": 17.7, "r²SCAN": 18.0, "PBEsol": 18.7, "LDA": 18.1, "HSE06": 17.2}, "static_permittivity's_principal_values": {"r²SCAN+rVV10": [14.4, 18.4, 20.2], "r²SCAN": [14.7, 18.6, 20.6], "PBEsol": [15.2, 19.4, 21.6], "LDA": [14.6, 18.8, 20.9], "HSE06": [14.3, 17.6, 19.6]}, "mean_optical_permittivity": {"r²SCAN+rVV10": 5.18, "r²SCAN": 5.14, "PBEsol": 5.69, "LDA": 5.77, "HSE06": 4.77}, "Hill_bulk_and_shear_moduli_GPa": {"r²SCAN+rVV10": [175, 100]}, "gap_eV": {"r²SCAN+rVV10": 1.24, "r²SCAN": 1.23, "PBEsol": 0.88, "LDA": 0.8, "HSE06": 1.79}, "lattice_constants_A": {"r²SCAN+rVV10": [5.231, 5.081, 5.185], "r²SCAN": [5.272, 5.107, 5.18], "PBEsol": [5.243, 5.087, 5.178], "LDA": [5.184, 5.038, 5.144], "HSE06": [5.283, 5.121, 5.172]}, "what_explains_them_in_r²SCAN+rVV10": {"angles_deg": [90.0, 90.0, 99.1], "volume_per_cation_site_A3": 34.02, "density_g_per_cm3": 10.202, "by_element": {"Hf": {"coordination": 6.4, "bond_A": 2.123, "bader_charge_e": 2.6, "mean_born_charge_e": 5.02, "shift_against_O_pm_per_MV_per_cm": 0.48}, "O": {"coordination": 3.4, "bond_A": 2.124, "bader_charge_e": -1.36, "mean_born_charge_e": -2.63}}, "largest_shear_stress_that_the_held_shape_leaves_GPa": 0.2, "vacancies'_and_guest_anions'_sites": [{"what": "anion vacancy", "bonded_sites": ["Hf", "Hf", "Hf", "Hf"], "nearest_vacancy_A": 3.8}, {"what": "anion vacancy", "bonded_sites": ["Hf", "Hf", "Hf", "Hf"], "nearest_vacancy_A": 2.5}, {"what": "anion vacancy", "bonded_sites": ["Hf", "Hf", "Hf"], "nearest_vacancy_A": 2.5}], "effective_polar_frequency_per_cm": 353, "ions'_part_of_the_permittivity_33": {"linear": 13.1, "between fields of ±1 MV/cm": 13.1}}}}, "changes": {"from": "HfO2, stress-free", "the polar phase's mean static permittivity": {"r²SCAN+rVV10": 0.5, "r²SCAN": 0.4, "PBEsol": 0.5, "LDA": 0.6, "HSE06": 0.3, "methods_agree_on_the_sign": "yes"}, "the polar phase's e33, in C/m²": {"r²SCAN+rVV10": -0.4, "r²SCAN": -0.33, "PBEsol": -0.4, "LDA": -0.48, "HSE06": -0.27, "methods_agree_on_the_sign": "yes"}, "the polar phase's d33 with its plane clamped, in pm/V": {"r²SCAN+rVV10": -1.64, "r²SCAN": -1.32, "PBEsol": -1.74, "LDA": -2.08, "HSE06": -1.11, "methods_agree_on_the_sign": "yes"}, "the tetragonal phase's mean static permittivity": {"r²SCAN+rVV10": -9.8, "r²SCAN": -73.4, "PBEsol": -8.0, "LDA": -0.2, "HSE06": -6.2, "methods_agree_on_the_sign": "too close to tell"}, "the monoclinic phase's mean static permittivity": {"r²SCAN+rVV10": 0.4, "r²SCAN": 0.4, "PBEsol": 0.5, "LDA": 0.6, "HSE06": 0.2, "methods_agree_on_the_sign": "too close to tell"}}, "r²SCAN+rVV10_structure_of_the_polar_phase": {"cell_A": [[10.463, 0.0, 0.0], [0.0, 10.025, 0.0], [0.0, 0.0, 10.027]], "fractional_positions": {"Hf": "0.9812 0.9916 0.9988; 0.9834 0.9905 0.5012; 0.0192 0.7570 0.7481; 0.0175 0.7592 0.2483; 0.9833 0.4921 0.0008; 0.9837 0.4903 0.4982; 0.0168 0.2592 0.7499; 0.0157 0.2582 0.2489; 0.7664 0.9913 0.7536; 0.7668 0.9915 0.2497; 0.7327 0.7617 0.9972; 0.7323 0.7597 0.5028; 0.7663 0.4920 0.7497; 0.7664 0.4927 0.2489; 0.7329 0.2597 0.0013; 0.7339 0.2583 0.4991; 0.4834 0.9890 0.9966; 0.4825 0.9906 0.5031; 0.5156 0.7596 0.7546; 0.5176 0.7586 0.2490; 0.4835 0.4911 0.0014; 0.4844 0.4914 0.4991; 0.5163 0.2581 0.7502; 0.5160 0.2577 0.2493; 0.2646 0.9897 0.7537; 0.2666 0.9912 0.2492; 0.2358 0.7607 0.9982; 0.2340 0.7589 0.5003; 0.2672 0.4902 0.7493; 0.2662 0.4913 0.2497; 0.2334 0.2590 0.0004; 0.2342 0.2578 0.4994", "O": "0.8811 0.8538 0.6322; 0.8683 0.8532 0.3752; 0.8818 0.8522 0.1178; 0.9340 0.5915 0.8189; 0.8157 0.5885 0.5660; 0.9360 0.5878 0.3148; 0.8151 0.5881 0.0651; 0.8679 0.3542 0.8740; 0.8825 0.3550 0.6248; 0.8675 0.3543 0.3742; 0.8823 0.3553 0.1248; 0.9351 0.0857 0.8154; 0.8156 0.0873 0.5637; 0.9358 0.0865 0.3161; 0.8171 0.0918 0.0709; 0.6301 0.8966 0.6326; 0.6181 0.8966 0.3758; 0.6322 0.8987 0.1182; 0.6877 0.6678 0.8138; 0.5654 0.6625 0.5643; 0.6855 0.6636 0.3169; 0.5673 0.6607 0.0683; 0.6183 0.3975 0.8742; 0.6328 0.3949 0.6253; 0.6178 0.3953 0.3744; 0.6321 0.3959 0.1252; 0.6825 0.1589 0.8209; 0.5655 0.1615 0.5669; 0.6852 0.1614 0.3158; 0.5644 0.1632 0.0652; 0.3800 0.8531 0.6321; 0.3686 0.8536 0.3750; 0.3828 0.8523 0.1183; 0.4346 0.5898 0.8198; 0.3153 0.5873 0.5658; 0.4356 0.5886 0.3155; 0.3155 0.5884 0.0666; 0.3689 0.3528 0.8745; 0.3831 0.3542 0.6248; 0.3676 0.3546 0.3746; 0.3818 0.3543 0.1250; 0.4366 0.0825 0.8135; 0.3155 0.0873 0.5661; 0.4353 0.0873 0.3176; 0.3155 0.0878 0.0659; 0.1143 0.8934 0.8747; 0.1319 0.8957 0.6241; 0.1182 0.8957 0.3745; 0.1327 0.8963 0.1242; 0.1901 0.6644 0.8136; 0.0651 0.6615 0.5653; 0.1847 0.6620 0.3167; 0.0669 0.6627 0.0651; 0.1181 0.3977 0.8742; 0.1326 0.3951 0.6245; 0.1176 0.3945 0.3743; 0.1321 0.3961 0.1249; 0.1851 0.1627 0.8171; 0.0651 0.1617 0.5665; 0.1853 0.1613 0.3153; 0.0645 0.1634 0.0648"}}, "notes_on_the_results": {"doubts": ["In r²SCAN the tetragonal cell has distorted with the cell's own period, and only 65% of the Hf and Zr that could have eight bonds keep them. That can halve its permittivity. The other methods are in a less distorted form.", "In r²SCAN+rVV10 the tetragonal cell would deform if it were wholly free, so its permittivity is only that of a held cell. The other methods weren't tested for that."]}, "run_times": ["one phase's search with PET-MAD, and its r²SCAN+rVV10 relaxations in our DFT code, 3 runs (96 atoms): 83 to 106 s each on 4 vCPUs (AMD EPYC).", "r²SCAN+rVV10 single points in our DFT code with a vacancy on each distinct site, and relaxations with steps from PET-MAD, 9 runs (93 to 95 atoms): 320 to 3,115 s each on 4 vCPUs (AMD EPYC).", "r²SCAN+rVV10 relaxations and responses to fields and strains, for 3 phases, in our DFT code (93 atoms): 254 s on one H200.", "the phases relaxed again in r²SCAN, in our DFT code, with steps from PET-MAD (93 atoms): 632 s on 4 vCPUs (AMD EPYC).", "r²SCAN relaxations and responses to fields and strains, for 3 phases, in our DFT code (93 atoms): 122 s on one H200.", "the phases relaxed again in PBEsol, in our DFT code, with steps from PET-MAD (93 atoms): 400 s on 4 vCPUs (AMD EPYC).", "PBEsol relaxations and responses to fields and strains, for 3 phases, in our DFT code (93 atoms): 109 s on one H200.", "the phases relaxed again in LDA, in our DFT code, with steps from PET-MAD (93 atoms): 426 s on 4 vCPUs (AMD EPYC).", "LDA relaxations and responses to fields and strains, for 3 phases, in our DFT code (93 atoms): 109 s on one H200.", "HSE06 relaxations and responses to fields and strains, for 3 phases, in our DFT code (93 atoms): 593 s on one H200."]}